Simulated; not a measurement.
{"formula": "Pb2HgS2I2", "space_group": "C2/m", "property": "refractive index and optical absorption", "method": {"name": "r²SCAN+rVV10 by independent particles, moved to HSE06's gap, without excitons, local fields, phonons or spin–orbit coupling", "program": "dft", "known_error": "In our tests on 54 crystals with direct gaps over 1.2 eV, it missed the refractive index measured below the gap by 3% on average, while Abbe numbers were about a quarter too high, and absorption near the edge was often only half the measured."}, "notes": ["If p, d or f levels of Pb, Hg and I form a band edge, spin–orbit coupling mixes them, which can shrink the spread between polarisations.", "The onsets share the error of HSE06's gap. In our tests on ten halides of Tl or Pb, HSE06 without spin–orbit coupling missed the measured gap by 0.3 eV on average, either way.", "In our tests on five halides of Tl or Pb, HSE06's gap with the coupling was 0.4 to 1.0 eV narrower than the measured one.", "Coordinates of k are in the reciprocal axes of the conventional cell.", "The remaining notes are on the crystal's structure and ground state.", "Without spin–orbit coupling, the gap in r²SCAN+rVV10 of a halide of Tl or Pb is typically about 10% too narrow.", "With spin–orbit coupling a gap in r²SCAN+rVV10 is usually too narrow, so it needn't be nearer the real one than the gap without."], "caution": "Some of these results are doubtful; see the notes after them.", "structure": {"cell": {"a": 13.931, "b": 4.399, "c": 9.108, "beta": 126.75}, "sites": [["Pb", "4i", 0.1496, 0, 0.7348], ["Hg", "2a", 0, 0, 0], ["S", "4i", 0.1933, 0, 0.0771], ["I", "4i", 0.4298, 0, 0.6487]], "relaxed_in": "r²SCAN+rVV10", "starting_structure": "a calculated one, made by putting other elements into a structure from the Materials Project or the Crystallography Open Database and relaxing it with the learned potential PET-OMat"}, "values": {"refractive_index_at_long_wavelengths": 2.65, "electronic_permittivity": 7.02, "refractive_index_at_589_nm": 2.89, "refractive_index_at_589_nm_by_polarisation": {"along c": 2.83, "along b": 2.92, "perpendicular to the bc plane": 2.92}, "birefringence_at_long_wavelengths": 0.087, "birefringence_at_589_nm": 0.09, "abbe_number": 8.4, "onset_of_direct_absorption_at_1_per_μm_eV": 2.98, "onset_above_band_gap_eV": 0.13, "onset_of_direct_absorption_at_10_per_μm_eV": 3.24, "direct_absorption_at_589_nm_per_μm": 0, "efficiency_of_an_ideal_solar_cell_0.5_μm_thick_by_direct_absorption_percent": 4.6}, "ground_state": {"method": "r²SCAN+rVV10", "program": "dft", "energy_above_hull_meV_per_atom": 0, "magnetic_order": "none"}, "notes_on_the_results": {"notes": ["Every transition is moved up by 0.44 eV, which makes the least direct gap 2.95 eV, as in HSE06. The band gap in HSE06 is 2.85 eV, and without phonons nothing is absorbed between the two.", "The transition across r²SCAN+rVV10's least direct gap, at a point near k = (0, 0.28, 0), is allowed: its Kane energy 2|p|²/m is 1.80 eV, as a mean over polarisations.", "Some polarisation reaches 1 per μm at 2.95 eV, and at 3.11 eV all of them do, a spread of 0.16 eV. The first polarisation lies along b and the last at 4° from a, 90° apart.", "Up to 10 eV, the mean ε₂, smoothed by 0.1 eV, has peaks of 14 at 4.6 eV and 3.8 at 9.0 eV.", "Sunlight (AM1.5G) offers 2.8 mA/cm² above the band gap of 2.85 eV, of which a film 500 nm thick on a mirror, with no reflection at its front, absorbs 2.0 by direct transitions. With only the radiative loss of a perfect absorber with that gap, a film's efficiency would be 4.6%.", "Spin–orbit coupling, which is left out, narrows the least direct gap by 0.44 eV, and may move the onsets by as much. The Abbe number would be lower, with the edge so near to blue light. A solar cell's efficiency could be far from this one."]}, "run_times": {"this_property": ["HSE06 single point with band energies (7 atoms, 54 k-points, bands at 8 k-points): 19 s on 16 vCPUs (AMD EPYC).", "r²SCAN+rVV10 single point with independent-particle optics (7 atoms, 81 k-points, 87 bands, k·p interpolation between the k-points): 28 s on 4 vCPUs (AMD EPYC).", "r²SCAN+rVV10 single point with independent-particle optics (7 atoms, 81 k-points, 1 k-point for the optics, 17 empty bands): 15 s on 4 vCPUs (AMD EPYC).", "Together these used 7.9 vCPU-minutes."]}}